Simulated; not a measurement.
{"formula": "VSb4O12", "space_group": "P1", "property": "a calculation that gave no result", "of": {"calculation": "magnetocrystalline anisotropy", "settings": {"functional": "r2SCAN", "self-consistent": false}}, "method": {"name": "magnetocrystalline anisotropy, for the crystal as relaxed in r²SCAN+U (U = 1 eV on V)", "program": "dft"}, "notes": ["The remaining notes are on the crystal's structure and ground state.", "r²SCAN+U can choose the wrong magnetic order, or give one to a crystal that really has none.", "A U can give moments to a compound with one d electron that really has none, as it does the metal SrVO₃, and VO₂, whose ions really pair."], "caution": "The crystal's structure or ground state is in some doubt; see the notes after the results.", "structure": {"cell": {"a": 5, "b": 5.42, "c": 7.556, "alpha": 94.93, "beta": 90.15, "gamma": 91}, "sites": [["V", "1a", -0.0016, 0.0001, 0.0013], ["Sb", "1a", 0.0132, 0.3968, 0.3084], ["Sb", "1a", 0.4985, 0.8635, 0.7654], ["Sb", "1a", 0.5151, 0.8715, 0.3021], ["Sb", "1a", 0.9983, 0.3925, 0.776], ["O", "1a", 0.1556, 0.3839, 0.5473], ["O", "1a", 0.1854, 0.7005, 0.8747], ["O", "1a", 0.1938, 0.0589, 0.2128], ["O", "1a", 0.2852, 0.1556, 0.8647], ["O", "1a", 0.3271, 0.5664, 0.2211], ["O", "1a", 0.3581, 0.8881, 0.536], ["O", "1a", 0.6663, 0.5452, 0.7264], ["O", "1a", 0.6708, 0.8675, 0.0295], ["O", "1a", 0.6985, 0.1901, 0.3491], ["O", "1a", 0.8333, 0.0511, 0.7535], ["O", "1a", 0.8348, 0.7036, 0.3583], ["O", "1a", 0.9076, 0.3363, 0.0389]], "relaxed_in": "r²SCAN+U (U = 1 eV on V)", "starting_structure": "a calculated one from the Materials Project"}, "ground_state": {"method": "r²SCAN+U", "program": "dft", "energy_above_hull_meV_per_atom": 69, "magnetic_order": "ferromagnetic", "kind_of_order_is_decided_in_this_method": false}, "notes_on_the_results": {"notes": ["The anisotropy is not settled, since second variation couldn't be solved, and self-consistent runs alone aren't made for an order of so low a symmetry. The finest k-mesh has 60 points, with a smearing of 0.05 eV.", "The remaining notes are on the crystal's structure and ground state.", "The magnetic order is undecided, since the lowest states are too close to rank with confidence."]}, "run_times": {"this_calculation": ["r²SCAN single point with force-theorem magnetic anisotropy, stopped by an error (17 atoms, 60 k-points, spin-polarised): 55 s on 16 vCPUs (AMD EPYC).", "r²SCAN single point (17 atoms, 60 k-points, spin-polarised): 24 s on 16 vCPUs (AMD EPYC).", "pymatgen, Ewald sums of magnetic dipoles: 2 s on 4 vCPUs (AMD EPYC).", "Together these used 21 vCPU-minutes."]}}